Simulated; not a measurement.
{"title": "Li dissolved in Ta", "series": ["Guests in Ta, between the sites", "Guests in Ta, on the host's site", "Li in elemental metals, between the sites", "Li in elemental metals, on the host's site"], "method": "Plane-wave PAW DFT in our DFT code, in a neutral periodic cell of the ideal crystal, of fixed size, at 0 K, with no zero-point energy or spin–orbit coupling. The learned potential PET-OMat-S 1.0 proposed starting structures, and gives none of the values. r²SCAN relaxed them with quicker settings: a 2×2×2 k-mesh, a smearing of 0.2 eV, coarser grids, larger cores for a host's late metals, and plane waves that fade out around 390 eV. r²SCAN's energies are single points at those structures, on a 5×5×5 mesh (interpolated from a coarser one) with that cutoff at 390 eV and a search for lower electronic and magnetic states, and are extrapolated from a smearing of 0.1 eV to none. PBEsol, RPBE and optB86b-vdW gave single points on the coarse mesh, with spin only where r²SCAN has moments and with those structures stretched to each one's own lattice, and take r²SCAN's correction for the mesh. Tantalum has 13 valence electrons.", "definitions": "A solution energy is that of putting one guest atom in the crystal, and is positive where that costs energy. The guest comes from body-centred cubic Li. A removed host atom joins the host. A relaxation volume is by how much the defect would swell a free crystal, from the cell's pressure. The strain energy is roughly what that swelling would take off the solution energy, and hasn't been taken off. A route's highest saddle includes the making of any vacancy, and so is its activation energy in equilibrium, along its easiest direction. Routes and sites that aren't listed aren't compared, and may be lower.", "known_errors": "These solution energies haven't been checked against measurements. Fast diffusers' activation energies in Ti and Zr were on average 24% off the measured ones. That misses our mark for the values. In metals, solutes' activation energies by vacancies were on average 6% off the measured ones, and their differences 74%. That misses our mark for the differences. In tests, a final mesh 1.6 times as dense moved 9 solution energies by 0.03 eV on average (0.9% of their size, and 0.06 eV at most). Cells of twice the size moved 15 solution energies by 0.05 eV on average (1.4% of their size, and 0.19 eV at most). VASP in our DFT code's place moved 9 solution energies by 0.01 eV on average (0.3% of their size, and 0.03 eV at most).", "doubts": ["Some of these results are doubtful; see the notes after them."], "host": {"name": "Ta", "structure": "body-centred cubic", "space_group": "Im-3m (229)", "r²SCAN lattice constants, Å": [3.305, 3.305, 3.305], "r²SCAN bulk modulus, GPa": 201, "supercell": "108 sites, at least 14.02 Å from their images"}, "sites": {"on the Ta site": {"solution energy, eV": {"r²SCAN": 1.69, "PBEsol": 1.69, "RPBE": 1.52, "optB86b-vdW": 1.66}, "agreement": "r²SCAN, PBEsol, RPBE and optB86b-vdW put it from 1.52 to 1.69 eV, a spread of 10% of r²SCAN's value.", "in r²SCAN": {"guest's nearest atoms' distances, Å": {"Ta": [2.86, 2.86, 2.86, 2.86, 2.86, 2.86, 2.86, 2.86, 3.33, 3.33, 3.34, 3.34, 3.34, 3.34]}, "guest's Bader charge, e": 0.82, "guest's Bader volume, Å³": 3.1, "guest's moment, μB": 0.0, "relaxation volume, Å³": -2.9, "those distances in the perfect crystal, Å": {"Ta": [2.86, 2.86, 2.86, 2.86, 2.86, 2.86, 2.86, 2.86, 3.31, 3.31, 3.31, 3.31, 3.31, 3.31]}, "guest's distance from the site, Å": 0.0, "largest move of a host atom, Å": 0.03, "strain energy of the fixed cell, eV": 0.0, "atoms around the guest (x y z from it, Å)": "Ta -1.65 1.65 -1.65; Ta 1.65 1.65 -1.65; Ta -1.65 -1.65 -1.65; Ta 1.65 -1.65 -1.65; Ta 1.65 1.65 1.65; Ta -1.65 1.65 1.65; Ta 1.65 -1.65 1.65; Ta -1.65 -1.65 1.65; Ta -3.33 0.00 0.00; Ta 3.33 0.00 0.00; Ta 0.00 0.00 -3.34; Ta 0.00 3.34 0.00; Ta 0.00 -3.34 0.00; Ta 0.00 0.00 3.34"}}, "added, as an interstitial": {"solution energy, eV": {"r²SCAN": 3.98, "PBEsol": 4.21, "RPBE": 3.97, "optB86b-vdW": 4.14}, "agreement": "r²SCAN, PBEsol, RPBE and optB86b-vdW put it from 3.97 to 4.21 eV, a spread of 6% of r²SCAN's value.", "in r²SCAN": {"form": "The guest lies off the sites, 1.48 Å from the nearest.", "guest's nearest atoms' distances, Å": {"Ta": [2.12, 2.25, 2.25, 2.58, 2.58]}, "guest's Bader charge, e": 0.75, "guest's Bader volume, Å³": 2.5, "guest's moment, μB": 0.0, "relaxation volume, Å³": 13.6, "atoms around the guest (x y z from it, Å)": "Ta 0.00 1.50 1.50; Ta -1.99 -0.74 -0.74; Ta 1.99 -0.74 -0.74; Ta 0.00 -2.36 1.05; Ta 0.00 1.06 -2.36; Ta 0.00 -2.21 -2.21; Ta -1.62 2.68 -0.61; Ta -1.62 -0.61 2.68; Ta 1.62 2.68 -0.61; Ta 1.62 -0.61 2.68", "strain energy of the fixed cell, eV": 0.06}}}, "compared": {"lowest of these sites": {"r²SCAN": "Ta site", "PBEsol": "Ta site", "RPBE": "Ta site", "optB86b-vdW": "Ta site"}, "each route's highest saddle over the guest on its lowest site, eV": {"as an interstitial": {"r²SCAN": 2.29, "PBEsol": 2.51, "RPBE": 2.45, "optB86b-vdW": 2.47}, "by vacancies": {"r²SCAN": 3.79, "PBEsol": 3.85, "RPBE": 3.5, "optB86b-vdW": 3.76}}, "lowest of these routes": {"r²SCAN": "as an interstitial", "PBEsol": "as an interstitial", "RPBE": "as an interstitial", "optB86b-vdW": "as an interstitial"}}, "notes_on_the_results": {"doubts": ["The route as an interstitial has doubts, which its own record lists."]}, "run_times": ["r²SCAN relaxation of the perfect supercell, in our DFT code (108 atoms): 93 s on 16 vCPUs (AMD EPYC).", "r²SCAN single points at the full cutoff, on the fine mesh with a search for lower electronic states, and on the coarse mesh, in our DFT code, 5 runs (108 to 109 atoms): 693 to 2,580 s each on 16 vCPUs (AMD EPYC, Intel Xeon).", "single points in PBEsol, RPBE, optB86b-vdW, in our DFT code, 3 runs (108 to 109 atoms): 147 to 593 s each on 8 vCPUs (AMD EPYC).", "relaxations of a reference crystal or molecule in each functional, in our DFT code, 4 runs (1 to 2 atoms): 5 to 13 s each on 8 vCPUs (AMD EPYC).", "a search for single sites' forms with the learned potential PET-OMat-S 1.0, which only proposes structures (108 atoms): 32 s on 4 vCPUs (AMD EPYC).", "r²SCAN relaxations of one site, in our DFT code (108 atoms): 182 s on 8 vCPUs (AMD EPYC).", "a search for forms and paths with the learned potential PET-OMat-S 1.0, which only proposes structures (109 atoms): 351 s on 8 vCPUs (Intel Xeon).", "a stretch of the search for the lowest path, which is many r²SCAN relaxations and elastic bands, in our DFT code, 8 runs (109 atoms): 1,466 to 4,439 s each on 16 vCPUs (AMD EPYC, AMD EPYC 9755, Intel Xeon)."]}